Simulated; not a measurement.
{"series": "Capture at the levels of Se_O in α-Al₂O₃", "what_changes": "the charge", "about": "These values are gathered from the members' own records, and the series may have further members that aren't given here. A pair of members is compared in the methods that have both. The methods disagree on it if two put it in opposite orders, each by more than any stated margin, and it's otherwise too close to tell if one is within that margin. Signs are counted likewise. A percentage is null where the mean size is within the margin. Agreement between methods doesn't show that they're right.", "quantities": [{"quantity": "the level above the valence band, in eV", "methods_and_checks": ["DFT, in supercells of 120 to 224 sites, with the screened hybrid HSE06, r²SCAN with 1/ε∞ of exact exchange (DD-r²SCAN), the middle-range hybrid HISS and plain r²SCAN. Each has its own band edges and its own curves, along the line between the two charges' minima. A small v is a vacancy. HSE06's levels passed their lab check, missing 55 measured ones, mostly in Si, Ge and GaN, by 0.13 eV on average (10% of the gap), while HISS's and r²SCAN's failed it. HSE06's differences within a host missed by 0.14 eV, nearly their own mean size, its only three in oxides were about 0.4 eV too shallow, and no gate oxide or silicon nitride was checked."], "members": [{"member": "(+6/+5)", "note": "Its own record has further notes. In Se_O(+6), Se has left its site. In Se_O(+5), Se has left its site. It's outside the gap in r²SCAN.", "r²SCAN": -0.7}, {"member": "(+5/+4)", "note": "Its own record has further notes. In Se_O(+5), Se has left its site. In Se_O(+4), Se has left its site.", "HSE06": 1.08, "DD-r²SCAN": 2.08, "HISS": 1.61, "r²SCAN": 0.37}, {"member": "(+4/+3)", "note": "+3 is never the stable charge. Its own record has further notes. In Se_O(+4), Se has left its site.", "HSE06": 3.25, "DD-r²SCAN": 4.27, "HISS": 3.96, "r²SCAN": 2.31}, {"member": "(+2/+1)", "note": "+2 is never the stable charge. +1 is never the stable charge. Its own record has further notes.", "DD-r²SCAN": 3.33, "HISS": 2.99, "r²SCAN": 1.38}, {"member": "(+1/0)", "note": "+1 is never the stable charge.", "HSE06": 2.35, "DD-r²SCAN": 3.32, "HISS": 2.88, "r²SCAN": 1.65}]}, {"quantity": "the mean of the two charges' relaxation energies, in eV", "methods_and_checks": ["DFT, in supercells of 120 to 224 sites, with the screened hybrid HSE06, r²SCAN with 1/ε∞ of exact exchange (DD-r²SCAN), the middle-range hybrid HISS and plain r²SCAN. Each has its own band edges and its own curves, along the line between the two charges' minima. A small v is a vacancy. These missed their lab check: 20 in HSE06, mostly in GaN, were too large by 0.17 eV on average (53% of their mean), as an offset and not a factor, though changes within a host were good to 28%."], "members": [{"member": "(+6/+5)", "note": "Its own record has further notes. In Se_O(+6), Se has left its site. In Se_O(+5), Se has left its site.", "HSE06": 1.88, "DD-r²SCAN": 2.3, "HISS": 2.32, "r²SCAN": 1.25}, {"member": "(+5/+4)", "note": "Its own record has further notes. In Se_O(+5), Se has left its site. In Se_O(+4), Se has left its site.", "HSE06": 1.3, "DD-r²SCAN": 1.39, "HISS": 1.4, "r²SCAN": 1.22}, {"member": "(+4/+3)", "note": "+3 is never the stable charge. Its own record has further notes. In Se_O(+4), Se has left its site.", "HSE06": 2.06, "DD-r²SCAN": 2.22, "HISS": 2.23, "r²SCAN": 1.98}, {"member": "(+2/+1)", "note": "+2 is never the stable charge. +1 is never the stable charge. Its own record has further notes.", "HSE06": 2.45, "DD-r²SCAN": 2.71, "HISS": 2.75, "r²SCAN": 2.18}, {"member": "(+1/0)", "note": "+1 is never the stable charge.", "HSE06": 1.18, "DD-r²SCAN": 1.26, "HISS": 1.27, "r²SCAN": 1.11}], "agreement": {"margin": 0.03, "all methods": {"on_each_member's_sign": {"disagree": 0}, "on_each_pair's_order": {"agree": 8}}, "DD-r²SCAN against HSE06": {"on_each_member's_sign": {"disagree": 0}, "on_each_pair's_order": {"agree": 9}, "mean_difference": 0.202, "mean_absolute_difference_as_percent_of_the_mean_size": 11.4, "mean_absolute_difference_in_changes_between_members_as_percent_of_their_mean_size": 25.8}, "HISS against HSE06": {"on_each_member's_sign": {"disagree": 0}, "on_each_pair's_order": {"agree": 9}, "mean_difference": 0.22, "mean_absolute_difference_as_percent_of_the_mean_size": 12.4, "mean_absolute_difference_in_changes_between_members_as_percent_of_their_mean_size": 27.3}, "r²SCAN against HSE06": {"on_each_member's_sign": {"disagree": 0}, "on_each_pair's_order": {"agree": 9, "disagree": 0}, "mean_difference": -0.226, "mean_absolute_difference_as_percent_of_the_mean_size": 12.7, "mean_absolute_difference_in_changes_between_members_as_percent_of_their_mean_size": 39.7}}}, {"quantity": "the classical barrier to capturing an electron, in eV, where the level is in the gap and the curves give one under 2.5", "methods_and_checks": ["DFT, in supercells of 120 to 224 sites, with the screened hybrid HSE06, r²SCAN with 1/ε∞ of exact exchange (DD-r²SCAN), the middle-range hybrid HISS and plain r²SCAN. Each has its own band edges and its own curves, along the line between the two charges' minima. A small v is a vacancy. These missed their lab check: half of 16 in HSE06 were 0.12 to 2.3 eV where the measured activation energy is under 0.09, so a high one doesn't show that the real capture is slow."], "members": [{"member": "(+6/+5)", "note": "Its own record has further notes. In Se_O(+6), Se has left its site. In Se_O(+5), Se has left its site. HSE06's is over 2.5."}, {"member": "(+5/+4)", "note": "Its own record has further notes. In Se_O(+5), Se has left its site. In Se_O(+4), Se has left its site. HSE06's is over 2.5."}, {"member": "(+4/+3)", "note": "+3 is never the stable charge. Its own record has further notes. In Se_O(+4), Se has left its site. HSE06's, HISS's and r²SCAN's rest on an extended curve."}, {"member": "(+2/+1)", "note": "+2 is never the stable charge. +1 is never the stable charge. Its own record has further notes."}, {"member": "(+1/0)", "note": "+1 is never the stable charge. HSE06's is over 2.5."}]}, {"quantity": "the classical barrier to capturing a hole, in eV, where the level is in the gap and the curves give one under 2.5", "methods_and_checks": ["DFT, in supercells of 120 to 224 sites, with the screened hybrid HSE06, r²SCAN with 1/ε∞ of exact exchange (DD-r²SCAN), the middle-range hybrid HISS and plain r²SCAN. Each has its own band edges and its own curves, along the line between the two charges' minima. A small v is a vacancy. These missed their lab check: half of 16 in HSE06 were 0.12 to 2.3 eV where the measured activation energy is under 0.09, so a high one doesn't show that the real capture is slow."], "members": [{"member": "(+6/+5)", "note": "Its own record has further notes. In Se_O(+6), Se has left its site. In Se_O(+5), Se has left its site."}, {"member": "(+5/+4)", "note": "Its own record has further notes. In Se_O(+5), Se has left its site. In Se_O(+4), Se has left its site.", "HSE06": 0.01, "DD-r²SCAN": 0.09, "HISS": 0.01}, {"member": "(+4/+3)", "note": "+3 is never the stable charge. Its own record has further notes. In Se_O(+4), Se has left its site.", "r²SCAN": 0.02}, {"member": "(+2/+1)", "note": "+2 is never the stable charge. +1 is never the stable charge. Its own record has further notes.", "HSE06": 0.01, "HISS": 0.09, "r²SCAN": 0.06}, {"member": "(+1/0)", "note": "+1 is never the stable charge."}]}]}